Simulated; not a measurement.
{"formula": "ScPtCu", "space_group": "Cmcm", "property": "plasma frequency and Fermi velocity", "method": {"name": "r²SCAN", "program": "The DFT code and BoltzTraP2 26.3.1", "known_error": "In our tests on 28 metals, its plasma frequencies missed the measured ones by 13% in the median and were mostly too high, most of all in the magnets Fe and FeSn, at 1.7 and 2.6 times the measured."}, "notes": ["BoltzTraP2 interpolated the bands from 369 irreducible k-points. The sums over the Fermi surface are at 300 K, without spin–orbit coupling. The plasma frequency is Drude's, unscreened. All electrons are taken to have one mean free path λ, which isn't calculated. Correlations that make electrons heavier are left out."], "values": {"plasma_frequency_eV": 4.73, "rms_fermi_velocity_1e5_m_per_s": 5.56, "resistivity_times_mean_free_path_1e-16_ohm_m2": 13.4, "lowest_plasma_frequency_eV": 3.28, "highest_plasma_frequency_eV": 6.05, "resistivity_times_mean_free_path_along_best_axis_1e-16_ohm_m2": 8.3, "resistivity_times_mean_free_path_along_worst_axis_1e-16_ohm_m2": 27.9}, "structure": {"cell": {"a": 3.685, "b": 12.495, "c": 4.037}, "sites": [["Sc", "4c", 0, 0.0959, 0.25], ["Pt", "4c", 0, 0.413, 0.25], ["Cu", "4c", 0, 0.7518, 0.25]], "relaxed_in": "r²SCAN", "starting_structure": "a calculated one from the Alexandria database"}, "ground_state": {"method": "r²SCAN", "program": "dft", "energy_above_hull_meV_per_atom": 66, "magnetic_order": "none"}, "notes_on_the_results": {"notes": ["The plasma frequency is 6.05 eV along a, 4.44 along c and 3.28 along b, with a root mean square of 4.73. On their own k-mesh, these sums have 0.43 states per eV and atom at the Fermi level.", "The resistivity times λ is 8.30 × 10⁻¹⁶ Ω m² along a, 14.9 along c and 27.9 along b, with a harmonic mean of 13.4."]}, "run_times": {"this_property": ["r²SCAN single point with band energies, 2 runs (6 atoms, 480 k-points): 17 s (bands at 156 k-points) and 23 s (bands at 320 k-points) on 4 vCPUs (AMD EPYC).", "r²SCAN single point with band energies (6 atoms, 480 k-points, bands at 369 k-points): 9 s on 16 vCPUs (AMD EPYC).", "BoltzTraP2, band interpolation and Boltzmann transport, 2 runs (6 atoms, 4 bands): 7 s (156 irreducible k-points) and 7 s (369 irreducible k-points) on 4 vCPUs (AMD EPYC).", "Together these used 6.0 vCPU-minutes."]}}